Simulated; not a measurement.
{"series": "Bi in the voids of amorphous compounds that are half Ta", "what_changes": "the other half", "about": "These values are gathered from the members' own records, and the series may have further members that aren't given here. A pair of members is compared in the methods that have both. The methods disagree on it if two put it in opposite orders, each by more than any stated margin, and it's otherwise too close to tell if one is within that margin. Signs are counted likewise. A percentage is null where the mean size is within the margin. Agreement between methods doesn't show that they're right.", "quantities": [{"quantity": "the mean solution energy of an extra atom that was put into a void, against its element, in eV", "methods_and_checks": ["Plane-wave PAW DFT, on paths that a learned potential proposed, in cells of 100 to 120 atoms that learned potentials quenched. The other methods are single points on them, and PBEsol's and RPBE's are scaled to their own volumes. This missed its check. It rests on three loose measurements of Cu's activation energy, with a mark of 25% on average. The last probably includes the energy of solution, and our mean top over the element is 58% under it. We found no value that we could use for amorphous Ta–N, Ta–Si–N, Ti–Si–N, W–N or a carbide. In 32 scored cases in metallic glasses the same barrier was on average 53% off, and too low in all. So these single hops' barriers and rates shouldn't be taken for those of long-range diffusion. No solution energy was checked. Sites differ, so in nitrides and carbides a case's mean solution energy has a standard error of about 0.24 eV (34% of its typical size), and its mean barrier one of 0.23 eV (18%). In other hosts those are 0.16 eV (26%) and 0.18 eV (16%)."], "members": [{"member": "amorphous TaC", "note": "In 2 of 6 places it took a host atom's site. Its record has doubts on 2 of 6 places.", "r²SCAN": 2.39, "PBEsol": 1.69, "RPBE": 2.29}, {"member": "amorphous Ta₅₀C₂₅N₂₅", "note": "In 2 of 6 places it took a host atom's site. Its record has doubts on 2 of 6 places.", "r²SCAN": 2.95, "PBEsol": 2.25, "RPBE": 2.83}, {"member": "amorphous TaN", "note": "Its record has doubts on 2 of 6 places.", "r²SCAN": 2.53, "PBEsol": 2.1, "RPBE": 2.59}, {"member": "amorphous Ta₅₀N₃₂O₁₈", "note": "In 1 of 6 places it took a host atom's site.", "r²SCAN": 2.08, "PBEsol": 1.63, "RPBE": 2.57}], "agreement": {"margin": 0.05, "all methods": {"on_each_member's_sign": {"agree": 4, "disagree": 0}, "on_each_pair's_order": {"agree": 4, "disagree": 1, "too_close_to_tell": 1}}, "PBEsol against r²SCAN": {"on_each_member's_sign": {"agree": 4, "disagree": 0}, "on_each_pair's_order": {"agree": 6, "disagree": 0}, "mean_difference": -0.57, "mean_absolute_difference_as_percent_of_the_mean_size": 22.9, "mean_absolute_difference_in_changes_between_members_as_percent_of_their_mean_size": 38.5}, "RPBE against r²SCAN": {"on_each_member's_sign": {"agree": 4, "disagree": 0}, "on_each_pair's_order": {"agree": 4, "disagree": 1, "too_close_to_tell": 1}, "mean_difference": 0.0825, "mean_absolute_difference_as_percent_of_the_mean_size": 7.7, "mean_absolute_difference_in_changes_between_members_as_percent_of_their_mean_size": 72.4}}}, {"quantity": "the mean barrier of the lowest single hop that was found from where it came to rest, in eV", "methods_and_checks": ["Plane-wave PAW DFT, on paths that a learned potential proposed, in cells of 100 to 120 atoms that learned potentials quenched. The other methods are single points on them, and PBEsol's and RPBE's are scaled to their own volumes. This missed its check. It rests on three loose measurements of Cu's activation energy, with a mark of 25% on average. The last probably includes the energy of solution, and our mean top over the element is 58% under it. We found no value that we could use for amorphous Ta–N, Ta–Si–N, Ti–Si–N, W–N or a carbide. In 32 scored cases in metallic glasses the same barrier was on average 53% off, and too low in all. So these single hops' barriers and rates shouldn't be taken for those of long-range diffusion. No solution energy was checked. Sites differ, so in nitrides and carbides a case's mean solution energy has a standard error of about 0.24 eV (34% of its typical size), and its mean barrier one of 0.23 eV (18%). In other hosts those are 0.16 eV (26%) and 0.18 eV (16%)."], "members": [{"member": "amorphous TaC", "note": "5 of 6 places gave a value. In 2 of 6 places it took a host atom's site. Its record has doubts on 2 of 6 places.", "r²SCAN": 2.55, "PBEsol": 2.71, "RPBE": 2.44}, {"member": "amorphous Ta₅₀C₂₅N₂₅", "note": "In 2 of 6 places it took a host atom's site. Its record has doubts on 2 of 6 places.", "r²SCAN": 3.35, "PBEsol": 3.42, "RPBE": 3.12}, {"member": "amorphous TaN", "note": "Its record has doubts on 2 of 6 places.", "r²SCAN": 3.1, "PBEsol": 3.02, "RPBE": 2.77}, {"member": "amorphous Ta₅₀N₃₂O₁₈", "note": "5 of 6 places gave a value. In 1 of 6 places it took a host atom's site.", "r²SCAN": 2.46, "PBEsol": 2.28, "RPBE": 2.05}], "agreement": {"margin": 0.05, "all methods": {"on_each_member's_sign": {"agree": 4, "disagree": 0}, "on_each_pair's_order": {"agree": 6, "disagree": 0}}, "PBEsol against r²SCAN": {"on_each_member's_sign": {"agree": 4, "disagree": 0}, "on_each_pair's_order": {"agree": 6, "disagree": 0}, "mean_difference": -0.0075, "mean_absolute_difference_as_percent_of_the_mean_size": 4.3, "mean_absolute_difference_in_changes_between_members_as_percent_of_their_mean_size": 36.3}, "RPBE against r²SCAN": {"on_each_member's_sign": {"agree": 4, "disagree": 0}, "on_each_pair's_order": {"agree": 6, "disagree": 0}, "mean_difference": -0.27, "mean_absolute_difference_as_percent_of_the_mean_size": 9.4, "mean_absolute_difference_in_changes_between_members_as_percent_of_their_mean_size": 31.1}}}, {"quantity": "the mean energy at that hop's top, against the guest's element, in eV", "methods_and_checks": ["Plane-wave PAW DFT, on paths that a learned potential proposed, in cells of 100 to 120 atoms that learned potentials quenched. The other methods are single points on them, and PBEsol's and RPBE's are scaled to their own volumes. This missed its check. It rests on three loose measurements of Cu's activation energy, with a mark of 25% on average. The last probably includes the energy of solution, and our mean top over the element is 58% under it. We found no value that we could use for amorphous Ta–N, Ta–Si–N, Ti–Si–N, W–N or a carbide. In 32 scored cases in metallic glasses the same barrier was on average 53% off, and too low in all. So these single hops' barriers and rates shouldn't be taken for those of long-range diffusion. No solution energy was checked. Sites differ, so in nitrides and carbides a case's mean solution energy has a standard error of about 0.24 eV (34% of its typical size), and its mean barrier one of 0.23 eV (18%). In other hosts those are 0.16 eV (26%) and 0.18 eV (16%)."], "members": [{"member": "amorphous TaC", "note": "5 of 6 places gave a value. In 2 of 6 places it took a host atom's site. Its record has doubts on 2 of 6 places.", "r²SCAN": 4.72, "PBEsol": 4.2, "RPBE": 4.54}, {"member": "amorphous Ta₅₀C₂₅N₂₅", "note": "In 2 of 6 places it took a host atom's site. Its record has doubts on 2 of 6 places.", "r²SCAN": 6.3, "PBEsol": 5.67, "RPBE": 5.95}, {"member": "amorphous TaN", "note": "Its record has doubts on 2 of 6 places.", "r²SCAN": 5.63, "PBEsol": 5.12, "RPBE": 5.36}, {"member": "amorphous Ta₅₀N₃₂O₁₈", "note": "5 of 6 places gave a value. In 1 of 6 places it took a host atom's site.", "r²SCAN": 4.5, "PBEsol": 3.9, "RPBE": 4.57}], "agreement": {"margin": 0.05, "all methods": {"on_each_member's_sign": {"agree": 4, "disagree": 0}, "on_each_pair's_order": {"agree": 5, "disagree": 0, "too_close_to_tell": 1}}, "PBEsol against r²SCAN": {"on_each_member's_sign": {"agree": 4, "disagree": 0}, "on_each_pair's_order": {"agree": 6, "disagree": 0}, "mean_difference": -0.565, "mean_absolute_difference_as_percent_of_the_mean_size": 10.7, "mean_absolute_difference_in_changes_between_members_as_percent_of_their_mean_size": 7.0}, "RPBE against r²SCAN": {"on_each_member's_sign": {"agree": 4, "disagree": 0}, "on_each_pair's_order": {"agree": 5, "disagree": 0, "too_close_to_tell": 1}, "mean_difference": -0.182, "mean_absolute_difference_as_percent_of_the_mean_size": 4.1, "mean_absolute_difference_in_changes_between_members_as_percent_of_their_mean_size": 21.4}}}]}